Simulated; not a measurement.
{"material": "amorphous Hf₄₀Si₃₇Al₂₃ oxide", "nominal_atomic_percent": {"Al": 7.97, "Hf": 13.86, "O": 65.34, "Si": 12.82}, "how_its_cells_were_made": "The learned potential PET-MAD-S 1.6 cooled 6 melts of about 101 atoms (starting temperature 4100 to 4500 K) at 91 to 98 K/ps, with its pressure corrected to DFT's, to 45% of their starting temperature, and then to 300 K in a few ps. VASP, in r²SCAN+rVV10 without spin, then relaxed each glass's atoms and volume at 0 K. Springs kept the hot anions from pairing. So fast a quench leaves more disorder than a real glass has, and the composition may really crystallise or unmix.", "cell": "Number 2 of 6. One cell's values scatter about the glass's.", "atoms_in_the_cell": {"Al": 8, "Hf": 14, "O": 66, "Si": 13}, "structure": {"method": "A learned potential's quench, last relaxed in r²SCAN+rVV10 by our DFT code.", "cubic_cell_side_angstrom": 10.871, "positions_angstrom": {"Al": [[7.87, 7.27, 9.84], [4.91, 10.72, 0.19], [10.61, 10.37, 2.3], [0.56, 6.98, 5.43], [4.73, 5.03, 8.01], [1.14, 8.5, 8.1], [3.74, 4.54, 4.82], [4.34, 7.75, 9.53]], "Hf": [[10.44, 0.35, 7.99], [7.42, 7.99, 4.33], [7.49, 1.34, 9.53], [8.88, 4.47, 9.17], [1.02, 5.53, 2.7], [9.73, 2.32, 1.51], [7.25, 0.69, 2.57], [3.33, 10.51, 8.7], [9.02, 5.28, 5.55], [4.89, 9.5, 3.49], [4.62, 6.5, 1.96], [3.76, 2.46, 10.4], [3.83, 7.8, 6.57], [6.21, 10.59, 6.35]], "O": [[3.89, 3.13, 5.85], [7.99, 2.74, 8.07], [4.38, 9.97, 7.09], [1.97, 3.25, 10.59], [0.5, 1.83, 8.9], [8.09, 1.37, 0.85], [0.43, 6.09, 0.93], [8.96, 1.58, 3.45], [5.55, 10.54, 1.8], [7.87, 9.19, 6.1], [3.78, 6.11, 5.58], [4.2, 2.92, 1.4], [6.41, 2.48, 2.79], [8.85, 10.04, 1.98], [0.35, 4.45, 8.82], [2.94, 5.02, 8.06], [8.12, 3.54, 5.55], [5.29, 8.58, 5.29], [4.57, 0.42, 4.5], [9.68, 7.44, 5.89], [2.96, 8.35, 8.57], [1.4, 7.42, 3.85], [2.87, 5.8, 2.21], [1.7, 8.01, 6.44], [2.32, 1.57, 3.49], [4.91, 4.15, 9.68], [3.52, 8.33, 2.42], [2.43, 0.9, 6.05], [10.53, 5.69, 4.22], [6.86, 10.16, 4.01], [8.9, 5.3, 7.5], [10.07, 3.31, 10.62], [1.57, 3.16, 6.97], [6.73, 0.07, 8.19], [9.58, 0.85, 6.22], [2.67, 9.81, 4.16], [10.69, 10.67, 4.04], [1.07, 9.31, 2.02], [1.4, 10.27, 8.39], [0.65, 7.43, 9.39], [0.05, 0.93, 1.36], [6.96, 5.77, 9.69], [2.12, 4.17, 4.12], [0.17, 2.38, 4.75], [5.96, 4.79, 1.26], [0.7, 5.6, 6.53], [4.92, 6.84, 8.08], [5.93, 7.76, 2.94], [10.29, 9.18, 7.58], [4.88, 4.6, 3.45], [8.65, 7.66, 2.79], [7.46, 8.21, 0.37], [7.42, 3.47, 10.4], [6.44, 1.66, 6.11], [10.02, 8.34, 0.52], [4.56, 6.81, 0.06], [4.79, 9.42, 9.91], [3.29, 0.49, 10.64], [5.63, 1.3, 10.39], [5.98, 4.16, 7.16], [7.39, 6.22, 5.04], [3.5, 1.77, 8.26], [8.12, 7.91, 8.29], [9.15, 0.3, 9.38], [0.45, 3.46, 2.43], [9.31, 6.23, 10.19]], "Si": [[1.3, 2.83, 3.71], [1.45, 4.67, 7.55], [6.25, 4.57, 10.51], [2.06, 8.69, 3.07], [8.66, 8.51, 1.42], [2.96, 0.54, 4.57], [10.01, 1.11, 4.69], [10.68, 7.04, 10.67], [2.92, 2.3, 6.8], [5.36, 3.56, 2.31], [8.96, 8.41, 7.04], [7.06, 3.04, 6.67], [0.61, 3.12, 9.78]]}}, "density": {"method": "The volume that VASP's r²SCAN+rVV10 gave after the learned potential's quench.", "known_error": "It was 4% from the measured density (root mean square) in 45 oxide glasses and dense films.", "g_per_cm3": 5.35}, "thermal_conductivity": {"method": "Calculated by the harmonic theory of Allen and Feldman, in r²SCAN+rVV10 without spin, by our plane-wave PAW DFT code. That relaxed the cell's atoms again at its volume, to 0.003 eV/Å, and found its force constants by perturbation theory, at 500 eV and Γ. They were interpolated to 4×4×4 wavevectors, with the long-ranged forces of the Born charges. A mode's diffusivity sums its couplings to the others by the heat flux, and we gave that sum's delta function a Gaussian's standard deviation of 1.3 meV, which is four spacings of the lower half of the modes. The modes have Bose–Einstein statistics, and the structure is frozen at every temperature. Anharmonicity, the long free paths of sound waves, any electrons' heat and a film's interfaces are left out.", "known_error": "It usually reads low, and it failed its check on films. For about 55 bulk oxide glasses at room temperature, it gave a median 0.8 of the measured value, and 0.65 to 1.1 for eight in ten. About a quarter of those were measured as diffusivities, which we multiplied by our own heat capacities. For 19 oxide and nitride films the median was 0.8 too, but that range was 0.5 to 1.6, and it predicted the changes between one laboratory's films no better than assuming none. In–Zn and In–Ga–Zn oxides read 0.45 to 0.75, and no oxide of Hf or Zr could be checked. Other temperatures are nearly unchecked, and the cold values can be much lower still, as Si₃N₄'s was at 100 K.", "at_300_k_w_per_m_k": 0.676, "along_x_y_and_z_at_300_k_w_per_m_k": [0.701, 0.686, 0.64], "by_temperature_w_per_m_k": {"100 K": 0.33, "150 K": 0.456, "200 K": 0.551, "250 K": 0.622, "300 K": 0.676, "400 K": 0.748, "500 K": 0.793, "600 K": 0.821}}, "dielectric_response": {"method": "Perturbation theory in r²SCAN+rVV10 by our DFT code, on a shifted 2×2×2 mesh, with the ions' part from the harmonic modes at Γ. One soft mode can dominate that part in a cell.", "known_error": "These weren't themselves checked against measurements. In 356 oxide cells both constants were a median 2% above those of a method in VASP, whose static constant erred by about 25% against measured oxides. That one was 1.6 to 1.8 times too high for five of nine films with much La or Zr, and only 0.4 to 0.6 of the four highest measured constants, those of Nb₂O₅, SrTa₂O₆, LaLuO₃ and a bismuth borate.", "electronic_dielectric_constant": 3.14, "static_dielectric_constant": 9.09, "mean_born_charges_e": {"Al": 2.88, "Hf": 4.63, "O": -1.99, "Si": 3.35}}, "run_times": ["r²SCAN+rVV10 relaxation, perturbation theory with a field and Allen–Feldman sums in our DFT code (101 atoms): 560 s on 16 vCPUs (AMD EPYC)."]}